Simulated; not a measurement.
{"what": "The passage of one Rh atom through monolayer 1H-MoS₂ with two S vacancies, one in each face and as close as they can be.", "series": ["Metals through monolayer 1H-MoS₂ with two S vacancies, one in each face and as close as they can be (the metal changes)", "Rh through monolayer 1H-MoS₂ with two S vacancies, one in each face and as close as they can be, under biaxial tension (the strain changes)", "Rh through openings in monolayer 1H-MoS₂ (the opening changes)", "Rh through sheets with two chalcogen vacancies, one in each face and as close as they can be (the sheet changes)"], "method": "Plane-wave PAW DFT in our DFT code, with a smooth cutoff about 450 eV, Gaussian smearing of 0.01 eV, a dipole correction and a search for lower electronic states at each minimum and top. Structures, and every value that names no other method, are from r²SCAN+rVV10 on Γ alone, at its own lattice constant. The values of HSE06+rVV10, rev-vdW-DF2, RPBE are single points at those structures, and not their own minima or saddles. HSE06's rVV10 has our DFT code's own fitted damping. RPBE has no dispersion. Each value under energies includes the change that r²SCAN+rVV10 gave on a Γ-centred 3×3 k-mesh. The periodic cell is neutral, with one guest, and the sheet free-standing, with no substrate, metal film or field. Energies are static, with no zero-point or thermal terms, and with collinear spin and no spin–orbit coupling.", "search": "The learned potential PET-MAD-S 1.6 proposed the structures: it dropped the atom on up to ten spots of each face (or of one, where they're alike) and put it at 16 random places in the sheet, all within 2.4 Å of the defect's middle, and relaxed 9 ways through, of which 1 had its minima relaxed in DFT. The minima and tops given here were then relaxed in r²SCAN+rVV10, with every atom free and the cell fixed, the tops by a climbing elastic band. The atom was also dropped into the widest channel in r²SCAN+rVV10 itself. The path is the lowest over all those hops, which may be joined through copies by symmetry. Hops that looked far lower than the highest weren't climbed. No path was tried on which the atom stays behind in place of one of the sheet's, so a lower route may exist.", "lab_check": "The barriers are unchecked, as we found no measured one for a metal's passage through a known opening. Against related measurements, mostly on supported sheets or bulk crystals, r²SCAN+rVV10 missed two of our marks. Taking a top under the free atom's energy plus 0.3 eV as passable, it gave 4 of 5 reported outcomes (3 of them inferred with DFT's help), but not the only one that was blocked, Au at bilayer silica. For K on graphene it gave a binding 46% (0.46 eV) stronger, and a height just over 7% lower, than those on graphite, against marks of 25% and 7%. It met our marks on 6 bond lengths in graphene's holes (1.2% off on average; 4 are EXAFS fits of N-doped carbon powders) and on adatoms' sites and magnetism (5 of 6 right, but not Co's site).", "known_errors": "The search can miss a lower path or minimum. A second one, with other random starts and twice the effort, moved 5 of 58 random cases' barriers by over 0.1 eV: one down by 0.4 eV (53%), and four up by 8 to 14%. Another learned potential led DFT to a barrier over 0.1 eV lower in 2 of 27 (by 4 to 5%), and to such a deeper minimum in 1 of 28 (by 7% of its binding). Cells about twice as large moved 10 barriers by 0.05 eV on average (1.5% of their mean, but 45% of the smallest), and their binding energies by up to 7%, though the cases that depend most on the k-mesh weren't among them. In 4 cases VASP, on the same structures, differed by up to 0.02 eV in the barrier (at most 8%) and up to 0.13 eV in the binding energy (29% of that one).", "definitions": "A minimum counts if the guest has pulled none of the sheet's atoms from its place and lies within 3.2 Å of the defect's axis, or else only where no other was found. A landing is the lowest such one that an atom dropped from that side relaxed into, which can lie within the sheet, or at which the proposed paths stopped at over 2.1 Å from the middle on that side, if the way from there has the same top. A barrier is the path's top over that landing, so it leaves out the energy to get away again afterwards. The binding energy is the free atom's and the empty sheet's, less that of the deepest minimum that counts, which needn't lie on the path. A height is over the sheet's middle plane, as that lies about the atom. The solid metal is fcc Rh.", "empty_sheet": {"cell": "Mo27S52", "unstrained_lattice_constant_A": 3.172, "faces_are_alike": true, "widest_straight_channel_radius_to_the_nuclei_A": 1.73, "cell_moment_muB": {"r²SCAN+rVV10": 0.0, "HSE06+rVV10": 0.0, "rev-vdW-DF2": 0.0, "RPBE": 0.0}, "highest_filled_and_lowest_empty_level_from_the_upper_vacuum_eV": {"r²SCAN+rVV10": [-6.07, -4.88], "HSE06+rVV10": [-6.38, -4.7]}, "about": "This is the lowest form that was found from starts near the plain cut. One whose atoms have hopped to other sites could be lower.", "largest_move_as_the_opening_relaxed_A": 0.18}, "free_atom_moment_muB": {"r²SCAN+rVV10": 3.0, "HSE06+rVV10": 3.0, "rev-vdW-DF2": 3.0, "RPBE": 3.0}, "energies": {"barrier_from_above_eV": {"r²SCAN+rVV10": 2.8, "HSE06+rVV10": 2.85, "rev-vdW-DF2": 2.68, "RPBE": 3.09}, "binding_energy_eV": {"r²SCAN+rVV10": 4.6, "HSE06+rVV10": 4.41, "rev-vdW-DF2": 4.88, "RPBE": 3.82}, "top_over_the_free_atom_eV": {"r²SCAN+rVV10": -1.8, "HSE06+rVV10": -1.56, "rev-vdW-DF2": -2.2, "RPBE": -0.72}, "deepest_minimum_over_the_solid_metal_eV": {"r²SCAN+rVV10": 1.19}, "top_over_the_solid_metal_eV": {"r²SCAN+rVV10": 3.98}, "deepest_minimum_over_an_adatom_on_the_perfect_sheet_eV": {"r²SCAN+rVV10": -1.62, "HSE06+rVV10": -1.77, "rev-vdW-DF2": -1.6, "RPBE": -1.46}, "top_over_an_adatom_on_the_perfect_sheet_eV": {"r²SCAN+rVV10": 1.18, "HSE06+rVV10": 1.08, "rev-vdW-DF2": 1.08, "RPBE": 1.63}}, "agreement": {"barrier_from_above": "The 4 functionals span 0.41 eV (15% of r²SCAN+rVV10's value), and agree on the sign.", "binding_energy": "The 4 functionals span 1.06 eV (23% of r²SCAN+rVV10's value), and agree on the sign.", "top_over_the_free_atom": "The 4 functionals span 1.48 eV (82% of r²SCAN+rVV10's value), and agree on the sign."}, "rates": {"about": "log₁₀ of the passages a second of an atom at the upper landing, by Arrhenius's law with an assumed, and not calculated, attempt frequency of 10¹³ per second. It leaves out getting away on the far side, and the atom's leaving by easier ways.", "at_100_C": {"r²SCAN+rVV10": -24.8, "HSE06+rVV10": -25.5, "rev-vdW-DF2": -23.2, "RPBE": -28.7, "spread_in_decades": 5.5}, "at_400_C": {"r²SCAN+rVV10": -8.0, "HSE06+rVV10": -8.3, "rev-vdW-DF2": -7.1, "RPBE": -10.1, "spread_in_decades": 3.1}}, "landing_from_above": {"height_A": 1.92, "nearest_neighbours_A": {"Mo": [2.57, 2.58, 2.58]}, "guest_hirshfeld_moment_muB": 0.81, "guest_bader_charge_e": -0.09, "largest_move_of_a_sheet_atom_A": 0.07, "cell_moment_muB": {"r²SCAN+rVV10": 1.0, "HSE06+rVV10": 1.0, "rev-vdW-DF2": 1.0, "RPBE": 1.0}, "highest_filled_and_lowest_empty_level_from_the_upper_vacuum_eV": {"r²SCAN+rVV10": [-5.65, -4.96], "HSE06+rVV10": [-6.2, -4.44]}}, "top_of_the_path": {"height_A": -0.0, "nearest_neighbours_A": {"Mo": [2.22, 2.25, 2.25]}, "guest_hirshfeld_moment_muB": 0.11, "guest_bader_charge_e": -0.61, "largest_move_of_a_sheet_atom_A": 0.67, "cell_moment_muB": {"r²SCAN+rVV10": 1.0, "HSE06+rVV10": 1.0, "rev-vdW-DF2": 1.0, "RPBE": 1.0}, "highest_filled_and_lowest_empty_level_from_the_upper_vacuum_eV": {"r²SCAN+rVV10": [-5.75, -5.55], "HSE06+rVV10": [-6.03, -5.56]}, "energy_of_bending_the_sheet_alone_eV": 3.78}, "path": {"about": "From above to below, in r²SCAN+rVV10, without the finer mesh. Energies count from the landing from above, and the images' include the smearing's entropy.", "steps": [{"minimum_eV": 0.0, "height_A": 1.92, "nearest_neighbours_A": {"Mo": [2.57, 2.58, 2.58]}}, {"hop": "climbed", "top_eV": 2.74, "images_height_A": [1.92, 1.48, 0.67, -0.0, -0.65, -1.48, -1.92], "images_eV": [0.0, 0.66, 1.93, 2.74, 1.96, 0.65, 0.0], "images_cell_moment_muB": [1.0, 1.0, 1.0, 1.0, 1.0, 1.0, 1.0]}, {"minimum_eV": 0.0, "height_A": -1.92, "nearest_neighbours_A": {"Mo": [2.57, 2.58, 2.58]}}], "crosses_this_far_from_the_axis_A": 0.1}, "structures": {"about": "Cartesian positions in Å, from r²SCAN+rVV10, of the guest and of 24 of the sheet's atoms about its way.", "cell": [[14.276, 8.242, 0.0], [-14.276, 8.242, 0.0], [0.0, 0.0, 17.0]], "empty": ["Mo 3.12 -1.80 0.00", "Mo 1.43 0.82 0.00", "S 3.05 0.02 1.55", "S 3.05 0.02 -1.55", "Mo 4.71 0.92 0.00", "Mo -1.43 0.82 0.00", "Mo -3.15 3.62 0.00", "S -1.54 2.63 1.55", "S -1.54 2.63 -1.55", "Mo 0.00 3.60 0.00", "S 1.54 2.63 1.55", "S 1.54 2.63 -1.55", "Mo 3.15 3.62 0.00", "Mo -1.56 -4.54 0.00", "Mo -3.12 -1.80 0.00", "S -1.51 -2.65 1.55", "S -1.51 -2.65 -1.55", "Mo 1.56 -4.54 0.00", "Mo 0.00 -1.65 0.00", "S 1.51 -2.65 1.55", "S 1.51 -2.65 -1.55", "Mo -4.71 0.92 0.00", "S -3.05 0.02 1.55", "S -3.05 0.02 -1.55"], "landing_from_above": ["Rh 0.00 0.00 1.92", "Mo 3.14 -1.81 0.01", "Mo 1.49 0.86 0.00", "S 3.07 0.01 1.56", "S 3.08 0.00 -1.56", "Mo 4.72 0.92 0.00", "Mo -1.49 0.86 0.00", "Mo -3.16 3.63 0.00", "S -1.55 2.66 1.56", "S -1.54 2.67 -1.56", "Mo 0.00 3.62 0.00", "S 1.55 2.66 1.56", "S 1.54 2.67 -1.56", "Mo 3.16 3.63 0.00", "Mo -1.57 -4.55 0.00", "Mo -3.14 -1.81 0.01", "S -1.53 -2.67 1.56", "S -1.54 -2.67 -1.56", "Mo 1.57 -4.55 0.00", "Mo 0.00 -1.72 0.00", "S 1.53 -2.67 1.56", "S 1.54 -2.67 -1.56", "Mo -4.72 0.92 0.00", "S -3.07 0.01 1.56", "S -3.08 0.00 -1.56"], "top_of_the_path": ["Rh 0.09 0.05 -0.01", "Mo 3.13 -1.79 0.00", "Mo 2.01 1.16 -0.02", "S 3.28 0.02 1.60", "S 3.29 0.01 -1.61", "Mo 4.88 0.89 0.00", "Mo -1.93 1.06 0.01", "Mo -3.19 3.71 0.00", "S -1.61 2.77 1.59", "S -1.61 2.77 -1.59", "Mo 0.01 3.61 0.00", "S 1.66 2.83 1.60", "S 1.65 2.84 -1.61", "Mo 3.21 3.78 0.00", "Mo -1.65 -4.66 0.00", "Mo -3.17 -1.83 0.00", "S -1.64 -2.82 1.61", "S -1.64 -2.82 -1.60", "Mo 1.62 -4.62 0.00", "Mo -0.05 -2.20 0.01", "S 1.59 -2.78 1.59", "S 1.59 -2.78 -1.59", "Mo -4.86 0.90 0.00", "S -3.26 -0.01 1.61", "S -3.26 -0.01 -1.60"]}, "run_times": ["relaxation with r²SCAN+rVV10 in our DFT code (3 atoms): 6 s on 8 vCPUs (AMD EPYC).", "starting structures, relaxed by the learned potential PET-MAD-S 1.6 (79 atoms): 47 s on 4 vCPUs (AMD EPYC).", "r²SCAN+rVV10 relaxations in our DFT code, with searches for lower electronic states, 17 runs (79 to 80 atoms): 88 to 315 s each on 16 vCPUs (AMD EPYC).", "a search for resting places and paths, by the learned potential PET-MAD-S 1.6 (80 atoms): 898 s on 8 vCPUs (AMD EPYC).", "r²SCAN+rVV10 climbing elastic band in our DFT code, with a search for lower electronic states at its top (80 atoms): 2,604 s on 16 vCPUs (AMD EPYC).", "single points in our DFT code, with searches for lower electronic states, by r²SCAN+rVV10, rev-vdW-DF2, RPBE, 4 runs (1 to 80 atoms): 60 to 1,185 s each on 16 vCPUs (AMD EPYC).", "HSE06+rVV10 single point in our DFT code, started from r²SCAN+rVV10's, with searches for lower electronic states, 2 runs (80 atoms): 2,289 to 3,700 s each on 16 vCPUs (AMD EPYC).", "single points in our DFT code, with searches for lower electronic states, by r²SCAN+rVV10 (79 atoms): 405 s on 16 vCPUs (AMD EPYC).", "HSE06+rVV10 single point in our DFT code, started from r²SCAN+rVV10's, with searches for lower electronic states (1 atoms): 14 s on one H200.", "HSE06+rVV10 single point in our DFT code, started from r²SCAN+rVV10's, with searches for lower electronic states (79 atoms): 34 s on one H100.", "r²SCAN+rVV10 relaxation of the solid metal in our DFT code (1 atoms): 10 s on 8 vCPUs (AMD EPYC)."]}